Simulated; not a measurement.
{"formula": "Na2Te", "space_group": "Fm-3m", "property": "relaxed structure and ground state", "method": {"name": "PBE", "program": "VASP 6.6.1", "in_general": "The crystal is relaxed with density functional theory in VASP, a plane-wave PAW code, using PBE, a GGA functional, with spin. DFT starts from a learned potential's guess (PET-MAD or PET-OMat) where that lies near the starting structure, and from the starting structure too where the guess goes far. A few collinear magnetic orders are tried wherever a moment survives, and the relaxation keeps the starting symmetry unless such an order lowers it. All this is at 0 K, for perfectly ordered crystals, without zero-point energy, spin–orbit coupling, a Hubbard U or long-range dispersion forces. VASP gives the energies, forces and stresses, and our own optimiser moves the atoms and the cell, with the stress corrected for the finite cutoff.", "caveats": ["Spin–orbit coupling, which is left out, may narrow this gap. In our tests on 257 tellurides, pooled over methods from PBE and r²SCAN to hybrids and G₀W₀, it took 0.2 eV off the gap in the median, and up to 0.6."]}, "values": {"volume_Å3_per_atom": 32.92, "density_g_per_cm3": 2.92, "formation_energy_eV_per_atom": -0.938, "band_gap_eV": 2.02, "least_direct_gap_eV": 2.02, "magnetic_order": "none"}, "structure": {"cell": {"a": 7.338}, "sites": [["Na", "8c", 0.25, 0.25, 0.25], ["Te", "4a", 0, 0, 0]], "relaxed_in": "PBE", "starting_structure": "a measured one from the Crystallography Open Database", "before_relaxation": {"space_group": "Fm-3m", "cell": {"a": 7.331}, "sites": [["Na", "8c", 0.25, 0.25, 0.25], ["Te", "4a", 0, 0, 0]]}}, "measured": ["Measured at an unlisted temperature: a = 7.331 Å (Klemm et al., Zeitschrift für anorganische und allgemeine Chemie 241, 281, 1939; COD 1538741). Cells that old were often given in kX units, and so may be 0.2% too short. The relaxed volume is 0.3% larger."], "notes_on_the_results": {"notes": ["Relaxed Na₂Te: space group Fm-3m, 3 atoms in the primitive cell, 32.92 Å³ per atom, 2.92 g/cm³", "Neighbours: Na has 4 Te at 3.18 Å [NaTe₄ tetrahedron]. Te has 8 Na at 3.18 Å [TeNa₈ cube]. The shortest Na–Na distance is 3.67 Å.", "Formation energy: −0.938 eV per atom, from bcc Na (space group Im-3m) and trigonal Te (space group P3_121).", "Magnetism: no moments survive from a start with parallel spins.", "Band gap (PBE): 2.02 eV, direct, at Γ. Spin–orbit coupling, which is left out, may narrow this gap. In our tests on 257 tellurides, pooled over methods from PBE and r²SCAN to hybrids and G₀W₀, it took 0.2 eV off the gap in the median, and up to 0.6."]}, "run_times": {"this_calculation": ["The learned potential PET-MAD, first guess at the structure, which DFT may not use (3 atoms): 10 s on 4 vCPUs (AMD EPYC).", "VASP, PBE single point, 2 runs (3 atoms): 7 s (4×4×4 k-mesh, spin-polarised, light settings) and 7 s (6×6×6 k-mesh) on 16 vCPUs.", "The learned potential PET-OMat, finite-difference Hessian to precondition DFT's relaxation (3 atoms): 12 s on 4 vCPUs (AMD EPYC).", "VASP, PBE relaxation (3 atoms, 4×4×4 k-mesh, 3 steps): 19 s on 16 vCPUs (AMD EPYC).", "VASP, PBE single point with band energies (3 atoms, 5×5×5 k-mesh, bands at 31 k-points): 13 s on 16 vCPUs (AMD EPYC).", "Together these used 14 vCPU-minutes."]}}